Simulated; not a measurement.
{"formula": "TcCl3", "space_group": "C2/m", "property": "altermagnetism and spin splitting", "method": {"name": "r²SCAN+rVV10", "program": "dft", "known_error": "Its classing of a given order agreed with a second analysis for all 137 antiferromagnets in our tests, so it is as sure as the calculated order and structure."}, "notes": ["These values belong to the calculated collinear order, which may well not be the real one, and another order would have others.", "The remaining notes are on the crystal's structure and ground state.", "A real form can lie above another if it is made at high pressure or temperature. DFT can also misrank two forms, as r²SCAN puts rutile above anatase, and hcp Co above bcc.", "Without a U, the gap in r²SCAN+rVV10 of a compound with moments on an open d shell can be several times too narrow.", "r²SCAN+rVV10 can choose the wrong magnetic order, or give one to a crystal that really has none."], "caution": "The crystal's structure or ground state is in some doubt; see the notes after the results.", "structure": {"cell": {"a": 6.027, "b": 9.573, "c": 6.208, "beta": 107.9}, "sites": [["Tc", "4g", 0, 0.1408, 0], ["Cl", "4i", 0.249, 0, 0.2695], ["Cl", "8j", 0.2349, 0.3306, 0.2201]], "relaxed_in": "r²SCAN+rVV10", "starting_structure": "a measured one from the Crystallography Open Database"}, "values": {"is_altermagnet": false, "largest_spin_moment_within_a_sphere_μB": 0.71}, "ground_state": {"method": "r²SCAN+rVV10", "program": "dft", "energy_above_hull_meV_per_atom": 18, "magnetic_order": "antiferromagnetic", "kind_of_order_is_decided_in_this_method": false}, "notes_on_the_results": {"notes": ["In the calculated order, spins are parallel out to 6.03 Å, and opposed in all of the Tc–Tc pairs at 6.21 Å and in all at 6.36 Å. The real crystal's pattern can be another.", "It isn't an altermagnet, since a translation takes one spin's atoms to the other's, which makes the two spins' bands the same at every k-point. None of the orders that were searched is one.", "The remaining notes are on the crystal's structure and ground state.", "The crystal lies 18 meV per atom above another structure of this formula, a measured one (COD 4103494) in space group R-3m.", "The magnetic order is undecided, since the lowest states are too close to rank with confidence."]}}